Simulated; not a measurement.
{"formula": "BaCaCu2", "space_group": "Amm2", "property": "orbital make-up of the electronic states", "method": {"name": "r²SCAN, with Löwdin's projections of the states", "program": "our DFT code", "known_error": "In our tests on 61 crystals, our DFT code and VASP agreed within 0.05 eV on a centre and 1 point on a share nine times in ten, but another choice of orbitals often changes a share by 10 to 60% of itself, and typically moves a centre by 0.1 eV, or by 0.3 for an early metal's d and 0.7 for a metal's p."}, "notes": ["Our DFT code projects the states on free atoms' orbitals, made orthogonal by Löwdin's method, and our own script averages over energy, so counts and shares are approximate.", "A shell's centre is the mean energy of the middle 80% of its filled states, over all its element's atoms, and its marks are the means around their 10% and 90% points. Its count includes its share of the bonds, so a formally empty shell has one too.", "Energies are from the Fermi level, and states are counted down to −12 eV, or −17 for Ba 5p. A shell may have gaps between its marks, so its centre is a mean and needn't be a level. Weight in a distant band can pull a mark far out, and the centre too.", "Densities of states are of both spins, and are converged to about 5%, except beside narrow peaks and in dips. Those at the Fermi level are averaged over about 0.1 eV, so beside a steep edge they take in its tail.", "The empty d shells of Ba and Ca are projected on for the shares, and not for the counts.", "The d shells of Ba and Ca are wide enough to take in part of the neighbours' states, so their weight at the Fermi level can be too high.", "These states are calculated without spin–orbit coupling, which would split Ba 5p."], "caution": "Some of these results are doubtful; see the notes after them.", "values": {"filled_shells": {"Ba 5p": {"electrons_per_atom": 6.0, "centre_eV": -14.14, "lower_mark_eV": -14.3, "upper_mark_eV": -14.0}, "Cu 3d": {"electrons_per_atom": 9.9, "centre_eV": -2.99, "lower_mark_eV": -3.5, "upper_mark_eV": -2.4}}, "states_at_the_fermi_level_per_eV_per_atom": 0.68, "mean_states_per_eV_per_atom_in_ranges_from_the_fermi_level": {"−1.5 to 0 eV": 0.41, "−0.3 to 0 eV": 0.44, "0 to 0.3 eV": 0.82, "0 to 1.5 eV": 0.99}, "shares_at_the_fermi_level_percent": {"Ba 5d": 39, "Ca 3d": 16, "Cu 3d": 5, "the rest": 41}, "states_at_the_fermi_level_per_eV_per_atom_of_its_element": {"Ba 5d": 1.05, "Ca 3d": 0.42, "Cu 3d": 0.062}}, "structure": {"cell": {"a": 4.326, "b": 4.34, "c": 12.164}, "sites": [["Ba", "2a", 0, 0, 0], ["Ca", "2b", 0.5, 0, 0.2724], ["Cu", "2a", 0, 0, 0.7074], ["Cu", "2b", 0.5, 0, 0.6106]], "relaxed_in": "r²SCAN", "starting_structure": "a calculated one from the Alexandria database"}, "ground_state": {"method": "r²SCAN", "program": "our DFT code", "energy_above_hull_meV_per_atom": 65, "magnetic_order": "none"}, "notes_on_the_results": {"notes": ["Within 1.5 eV of the Fermi level the density of states, per eV and atom and averaged over about 0.1 eV, is highest (1.31) at +1.05 eV. Within 1.5 eV of the Fermi level it is lowest (0.14) at −1.15 eV.", "The rest of the states lies in shells that aren't named, such as most elements' outer s, or in no orbital, as between the atoms. At the Fermi level it is so large that the named shells are a poor description. Most metals' empty p shells aren't projected on, so their neighbours' counts and shares take in part of that weight."]}, "run_times": {"this_property": ["Our DFT code, r²SCAN single point with density of states, 2 runs (4 atoms, 648 k-points, 3,840-point k-mesh for the density of states): 32 to 33 s each on 16 vCPUs (AMD EPYC).", "Of these, the runs added for the analysis of the shells (methods run: r²SCAN) used 8.8 vCPU-minutes.", "Of these, the runs added for the analysis of the Fermi level (methods run: r²SCAN) used 8.5 vCPU-minutes.", "A calculation may also rest on runs that weren't added for it."]}}